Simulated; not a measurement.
{"formula": "HfTiSn", "space_group": "P6_3/mmc", "property": "Bader charges", "method": {"name": "r²SCAN, with Bader's analysis of the density", "program": "our DFT code", "known_error": "In our tests on over 100 crystals, our DFT code's and VASP's mean charges of an element differed by 0.01 e in the median, and by about 0.3 e at most, in perchlorates, where our DFT code's match a calculation with all the electrons."}, "notes": ["A Bader charge is not an oxidation state: in a salt it's usually smaller, and in an alloy it also counts how the atoms share the space.", "Our own script averages the atoms' charges, and gives any maximum of the density on a bond between two like atoms of a non-metal or metalloid to those atoms.", "Electrons between the atoms, as in an electride, count as an atom's unless the density has a maximum there.", "The values leave out spin–orbit coupling."], "caution": "The crystal's structure or ground state is in some doubt; see the notes after the results.", "values": {"mean_charges_e": {"Hf": 0.65, "Ti": 0.84, "Sn": -1.5}, "mean_basin_volumes_Å3": {"Hf": 18.3, "Ti": 13.2, "Sn": 27.4}}, "structure": {"cell": {"a": 4.827, "c": 5.838}, "sites": [["Hf", "2a", 0, 0, 0], ["Ti", "2c", "1/3", "2/3", 0.25], ["Sn", "2d", "1/3", "2/3", 0.75]], "relaxed_in": "r²SCAN", "starting_structure": "a calculated one from the Alexandria database"}, "ground_state": {"method": "r²SCAN", "program": "our DFT code", "energy_above_hull_meV_per_atom": 52, "magnetic_order": "antiferromagnetic", "kind_of_order_is_decided_in_this_method": false}, "notes_on_the_results": {"notes": ["The remaining notes are on the crystal's structure and ground state.", "The magnetic order is undecided, since the lowest states are too close to rank with confidence. Only some starts reach its moments, and DFT often gives such a metal moments that the real one lacks, so this one's may not be real."]}, "run_times": {"this_property": ["Our DFT code, r²SCAN single point with Bader charges (6 atoms, 900 k-points, spin-polarised): 1.8 min on 4 vCPUs (AMD EPYC)."]}}